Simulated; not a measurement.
{"formula": "CoNi4Zn", "space_group": "P4/mmm", "property": "orbital make-up of the electronic states", "method": {"name": "r²SCAN, with Löwdin's projections of the states", "program": "our DFT code", "known_error": "In our tests on 61 crystals, our DFT code and VASP agreed within 0.05 eV on a centre and 1 point on a share nine times in ten, but another choice of orbitals often changes a share by 10 to 60% of itself, and typically moves a centre by 0.1 eV, or by 0.3 for an early metal's d and 0.7 for a metal's p."}, "notes": ["Our DFT code projects the states on free atoms' orbitals, made orthogonal by Löwdin's method, and our own script averages over energy, so counts and shares are approximate.", "A shell's centre is the mean energy of the middle 80% of its filled states, over all its element's atoms, and its marks are the means around their 10% and 90% points. Its count includes its share of the bonds, so a formally empty shell has one too.", "In our tests against measurement (in arXiv:1505.05245 and arXiv:2007.11150), r²SCAN put the d states of Zn and Cd 1.6 to 3.2 eV too high.", "Energies are from the Fermi level, and states are counted down to −12 eV, or −17 for Zn 3d. A shell may have gaps between its marks, so its centre is a mean and needn't be a level. Weight in a distant band can pull a mark far out, and the centre too.", "Densities of states are of both spins, and are converged to about 5%, except beside narrow peaks and in dips. Those at the Fermi level are averaged over about 0.1 eV, so beside a steep edge they take in its tail.", "The rest of the states lies in shells that aren't named, such as most elements' outer s, or in no orbital, as between the atoms. Most metals' empty p shells aren't projected on, so their neighbours' counts and shares take in part of that weight.", "The remaining notes are on the crystal's structure and ground state.", "r²SCAN puts the magnetic metals Cr, Fe and Co too low in energy beside many of their compounds, so one that has been made can seem unstable, most of all where that element is among its competing phases.", "r²SCAN can give a metal moments that are too large, or that the real one lacks, and can choose the wrong order."], "caution": "The crystal's structure or ground state is in some doubt; see the notes after the results.", "values": {"filled_shells": {"Co 3d": {"electrons_per_atom": 7.7, "centre_eV": -2.91, "lower_mark_eV": -5.0, "upper_mark_eV": -0.8}, "Ni 3d": {"electrons_per_atom": 8.9, "centre_eV": -2.11, "lower_mark_eV": -4.0, "upper_mark_eV": -0.6}, "Zn 3d": {"electrons_per_atom": 10.0, "centre_eV": -7.59, "lower_mark_eV": -8.2, "upper_mark_eV": -6.8}}, "states_at_the_fermi_level_per_eV_per_atom": 0.77, "mean_states_per_eV_per_atom_in_ranges_from_the_fermi_level": {"−1.5 to 0 eV": 1.64, "−0.3 to 0 eV": 1.03, "0 to 0.3 eV": 0.71, "0 to 1.5 eV": 0.65}, "shares_at_the_fermi_level_percent": {"Ni 3d": 68, "Co 3d": 20, "the rest": 12}, "states_at_the_fermi_level_per_eV_per_atom_of_its_element": {"Co 3d": 0.9, "Ni 3d": 0.78, "Zn 3d": 0.012}}, "structure": {"cell": {"a": 2.502, "c": 10.418}, "sites": [["Co", "1a", 0, 0, 0], ["Ni", "2g", 0, 0, 0.3279], ["Ni", "2h", 0.5, 0.5, 0.1642], ["Zn", "1d", 0.5, 0.5, 0.5]], "relaxed_in": "r²SCAN", "starting_structure": "a calculated one from the Alexandria database"}, "ground_state": {"method": "r²SCAN", "program": "our DFT code", "energy_above_hull_meV_per_atom": 38, "magnetic_order": "antiferromagnetic", "kind_of_order_is_decided_in_this_method": false}, "notes_on_the_results": {"notes": ["Within 1.5 eV of the Fermi level the density of states, per eV and atom and averaged over about 0.1 eV, is highest (2.73) at the lower end of that range. Within 1.5 eV of the Fermi level it is lowest (0.31) at the upper end of that range.", "The remaining notes are on the crystal's structure and ground state.", "The magnetic order is undecided, since the lowest states are too close to rank with confidence."]}, "run_times": {"this_property": ["Our DFT code, r²SCAN single point with density of states (12 atoms, 588 k-points, 2,704-point k-mesh for the density of states, spin-polarised): 46 s on 16 vCPUs (AMD EPYC)."]}}